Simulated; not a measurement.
{"material": "amorphous SiO₂/largely crystalline HfO₂ with an oxide layer of 50% Na and 50% Tc, at 10.9×10¹⁴ cations/cm²", "family": "thinner and thicker dipole layers between amorphous silica and largely crystalline hafnia", "design": {"dopant": "Na", "codopant": "Tc", "share": 50, "cations": 12}, "added_cations_1e14_per_cm2": {"Na": 5.44, "Tc": 5.44}, "method": "Learned potentials made this structure. NEP89 quenched the two films, and PET-MAD relaxed them, and then, with every mass set to 25 u, melted the middle of the stack at 5000 K, held it at 3200 K for 4.5 ps, cooled it to 1400 K in 9 ps and then to 100 K, and relaxed it. r²SCAN at 500 eV (PAW, Γ point, dipole correction) then relaxed it for up to 12 steps, towards 0.12 eV/Å. Atoms tagged 0 stayed where the potentials put them, and those tagged 2 moved as one body. The undoped stacks' and crystalline oxides' values were calculated beforehand in the DFT code, with the same PAW files. A threshold shift is the vacuum step of a blank, which is the same stack with a layer of HfO₂, less this stack's. In trials with Tc alone, at eight cations a cell, no chain of bonds joined the silica to the hafnia in 8 of 11 cells. The shift of such a cell is that of two separate faces with the oxide between them, and not of a bonded gate stack. The blank's layer has as many cations as this one. What HSE06 adds to the blank is taken from a blank with eight. No cell was tested for whether bonds still join the silica to the hafnia.", "check_against_measurements": "At this dose the method failed its check. With La, Al and Y, mean shifts from the blank were 0.37 V off, where predicting no shift gives 0.29, though the three came out in the measured order. From the stack with no layer, which wasn't the check's zero, they were 0.20 V off. The measured values were interpolated or scaled from other doses, and the other elements and quantities are unchecked at this one. No measured shift was compared for Na. No measured shift was compared for Tc.", "limits": "There is no silicon channel, gate metal or fixed charge, and the layer was put at the interface by hand. The potentials have no explicit long-range electrostatics. PET-MAD's energies favour large dipoles more than r²SCAN's do, so it probably exaggerates differences between layers. The slab's free faces can set its gap. The melt's height is fixed by an assumed volume for each oxide, which the added thickness mostly repeats.", "note": "This is one small glass. Its step scatters from glass to glass by 0.6 to 1.2 V, depending on the layer, so only the mean of many is a prediction. A state's shares are as the DFT code divides it among the atoms, and another division would give other shares.", "zero_of_the_shifts": "The blank only adds HfO₂ to HfO₂, which should shift nothing, yet its vacuum step lies 0.41 ± 0.05 V from that of the stack with no layer, for an unknown cause. So the zero of these shifts is unsure by about that much, and those from the blank were mostly more negative than the measured ones.", "r2SCAN": {"vacuum_step_hafnia_less_silica_eV": -0.706, "slab_gap_eV": 1.712, "highest_filled_state_shares": {"Si": 0.0, "O": 0.95, "Hf": 0.05, "Na": 0.0, "Tc": 0.0}, "lowest_empty_state_shares": {"Si": 0.0, "O": 0.49, "Hf": 0.02, "Na": 0.01, "Tc": 0.49}, "threshold_shift_V": -1.855, "largest_force_left_eV_per_angstrom": 0.105, "dopants": {"Na": {"effective_coordination_number": 4.42, "oxygen_bond_angstrom": 2.366, "share_of_its_oxygens_on_Si": 0.36, "share_of_its_oxygens_on_Hf": 0.32}, "Tc": {"effective_coordination_number": 3.94, "oxygen_bond_angstrom": 1.723, "share_of_its_oxygens_on_Si": 0.04, "share_of_its_oxygens_on_Hf": 0.36}}, "Si_O_Si_bridges": 46, "oxygens_on_one_Si": 4, "O_O_bonds": 0}, "structure_from_the_learned_potentials": {"cell_angstrom": [10.5, 10.5, 32.0], "elements": "Si O O O O O Si Si Si O O Si O O O O Si O Si O O Si Si O O O Si O O Si O O Si Si O Si O Si O O Si Si Si O O O O O Si O O O O O O O O O Si O O O Si O Si O Si O O O Si O Hf Hf Hf O O O O O O O O O O O O Hf Hf Hf O O Hf Hf Hf O Hf Hf O Hf Hf O O O O O Hf O O O Hf Hf O Hf O O O Hf O Hf O O O O O O O O Hf O O O O O O Hf Hf Hf O Hf O O O O Na O Tc O Tc O O O O Tc O O Na O Tc O O O Tc Na O O Na O Na O O Na O O O O O O Tc O", "tags": "111000101110100101011000000101000111100011001001010100101011011010010101222211222112211111121122212121211122111121112212211112222212212122211122111111111111111111111111111111111111", "positions_angstrom": [[10.066, 6.478, 10.776], [9.119, 5.509, 9.798], [3.977, 0.198, 9.36], [1.648, 9.165, 5.546], [3.771, 7.743, 5.169], [7.476, 1.032, 5.81], [4.603, 4.55, 12.291], [8.667, 5.42, 8.223], [8.872, 6.554, 13.757], [2.274, 3.757, 14.232], [7.654, 2.479, 12.287], [5.131, 8.196, 5.956], [10.213, 9.596, 12.301], [7.151, 5.95, 8.103], [3.136, 3.356, 7.112], [5.683, 8.025, 13.332], [9.757, 3.975, 6.2], [9.8, 5.698, 14.665], [4.71, 3.02, 7.084], [5.095, 3.005, 12.287], [1.939, 4.274, 9.296], [0.182, 9.459, 6.162], [2.316, 7.725, 5.865], [6.136, 0.165, 7.832], [9.752, 8.157, 5.825], [8.655, 4.036, 7.389], [6.038, 0.501, 6.272], [2.037, 9.558, 10.89], [9.465, 2.635, 5.395], [1.72, 4.385, 10.93], [4.958, 1.707, 6.146], [1.26, 6.576, 5.446], [10.224, 6.617, 6.01], [3.563, 9.423, 10.319], [0.881, 3.254, 11.599], [6.244, 1.824, 12.032], [8.848, 8.162, 14.066], [5.891, 5.716, 7.114], [1.317, 1.88, 8.413], [0.708, 3.971, 6.917], [5.354, 1.091, 9.057], [5.869, 6.407, 13.217], [0.189, 0.71, 8.572], [9.818, 6.382, 7.582], [7.512, 9.244, 12.004], [0.458, 9.828, 7.738], [9.933, 0.17, 5.447], [6.133, 1.248, 10.465], [9.016, 1.282, 6.163], [4.657, 5.408, 13.747], [6.062, 6.858, 5.94], [10.384, 0.253, 10.081], [9.345, 1.273, 7.784], [4.539, 5.926, 8.005], [3.578, 7.892, 9.752], [2.402, 7.455, 7.475], [10.323, 8.013, 10.262], [9.585, 5.311, 5.272], [0.425, 9.408, 10.849], [5.793, 5.629, 11.719], [4.741, 8.423, 7.526], [5.884, 0.476, 12.982], [8.782, 9.372, 13.013], [5.104, 2.772, 8.628], [5.924, 9.42, 12.46], [5.697, 9.625, 5.449], [1.774, 3.389, 7.983], [1.008, 5.874, 11.062], [5.662, 4.224, 6.514], [9.152, 6.465, 12.124], [3.788, 7.325, 8.282], [4.721, 9.347, 11.418], [4.426, 4.46, 26.391], [7.926, 9.713, 26.41], [6.175, 1.796, 25.295], [7.926, 0.681, 25.017], [1.406, 10.286, 20.035], [2.654, 7.356, 18.884], [6.177, 8.418, 26.779], [4.427, 3.207, 24.807], [7.929, 8.462, 24.824], [6.37, 9.464, 21.594], [2.757, 7.342, 23.049], [6.173, 5.607, 26.824], [6.172, 0.362, 26.831], [5.345, 4.921, 19.646], [6.155, 1.937, 23.198], [2.773, 1.114, 21.029], [2.68, 6.213, 21.116], [0.736, 8.57, 19.049], [6.123, 7.338, 23.124], [4.426, 0.68, 25.009], [9.886, 6.009, 21.549], [0.74, 3.206, 22.721], [4.425, 9.714, 26.406], [0.925, 0.681, 25.01], [0.925, 4.462, 26.397], [5.946, 5.97, 21.289], [4.428, 8.46, 24.823], [1.352, 0.994, 17.988], [7.924, 4.46, 26.395], [6.971, 0.268, 19.066], [2.675, 0.364, 26.827], [4.176, 5.158, 22.174], [2.795, 1.978, 18.994], [9.384, 4.251, 22.31], [2.677, 7.05, 25.304], [9.672, 3.168, 26.77], [0.867, 1.871, 21.248], [4.295, 2.47, 20.937], [4.655, 3.287, 22.688], [8.025, 8.378, 22.645], [9.678, 8.42, 26.78], [4.304, 8.525, 22.72], [9.623, 7.195, 23.155], [9.524, 9.377, 19.443], [7.926, 5.936, 25.011], [9.675, 1.799, 25.299], [10.144, 1.548, 18.708], [9.677, 7.051, 25.305], [2.677, 5.609, 26.825], [9.692, 1.943, 23.265], [10.175, 2.592, 14.342], [9.856, 5.035, 19.588], [2.706, 2.347, 23.023], [2.677, 3.168, 26.762], [0.921, 3.208, 24.813], [9.677, 0.363, 26.831], [2.676, 1.797, 25.293], [7.925, 3.208, 24.81], [4.352, 10.239, 19.8], [9.675, 5.608, 26.825], [0.927, 5.933, 25.011], [10.239, 7.055, 17.747], [0.926, 8.459, 24.823], [7.933, 2.784, 22.566], [0.926, 9.715, 26.406], [6.176, 7.051, 25.303], [6.174, 3.166, 26.764], [9.787, 0.572, 20.518], [1.236, 5.075, 22.09], [4.426, 7.416, 21.017], [4.427, 5.933, 25.006], [2.676, 8.421, 26.777], [7.798, 2.459, 18.655], [7.727, 1.978, 16.136], [1.368, 2.338, 14.469], [8.575, 0.234, 13.91], [3.594, 7.638, 17.341], [3.261, 10.126, 22.277], [9.238, 9.787, 22.088], [7.929, 6.81, 21.218], [3.668, 4.059, 17.452], [4.143, 3.6, 18.992], [1.479, 9.588, 17.531], [7.306, 6.0, 13.871], [8.332, 3.922, 14.935], [9.699, 0.088, 16.492], [8.249, 0.405, 15.705], [0.849, 7.259, 20.733], [8.421, 4.83, 17.242], [2.613, 7.345, 15.977], [9.915, 5.351, 17.874], [9.79, 1.831, 12.013], [5.467, 2.578, 18.621], [1.686, 1.787, 16.121], [1.507, 5.781, 14.88], [6.205, 8.169, 19.09], [0.94, 8.96, 22.675], [4.292, 9.168, 17.22], [8.28, 1.864, 20.873], [7.789, 4.513, 11.403], [3.223, 4.678, 11.527], [7.108, 9.793, 16.205], [6.547, 4.278, 22.183], [2.836, 4.601, 19.909], [0.657, 4.471, 17.139], [1.834, 1.13, 13.395], [5.969, 9.659, 19.846], [4.853, 6.534, 17.262]]}, "structure_after_r2SCAN": {"cell_angstrom": [10.5, 10.5, 32.0], "elements": "Si O O O O O Si Si Si O O Si O O O O Si O Si O O Si Si O O O Si O O Si O O Si Si O Si O Si O O Si Si Si O O O O O Si O O O O O O O O O Si O O O Si O Si O Si O O O Si O Hf Hf Hf O O O O O O O O O O O O Hf Hf Hf O O Hf Hf Hf O Hf Hf O Hf Hf O O O O O Hf O O O Hf Hf O Hf O O O Hf O Hf O O O O O O O O Hf O O O O O O Hf Hf Hf O Hf O O O O Na O Tc O Tc O O O O Tc O O Na O Tc O O O Tc Na O O Na O Na O O Na O O O O O O Tc O", "tags": "111000101110100101011000000101000111100011001001010100101011011010010101222211222112211111121122212121211122111121112212211112222212212122211122111111111111111111111111111111111111", "positions_angstrom": [[10.081, 6.439, 10.784], [9.139, 5.482, 9.788], [3.999, 0.192, 9.381], [1.648, 9.165, 5.546], [3.771, 7.743, 5.169], [7.476, 1.032, 5.81], [4.639, 4.551, 12.308], [8.667, 5.42, 8.223], [8.92, 6.487, 13.736], [2.522, 3.605, 14.188], [7.716, 2.427, 12.286], [5.131, 8.196, 5.956], [10.242, 9.588, 12.307], [7.151, 5.95, 8.103], [3.136, 3.356, 7.112], [5.716, 8.013, 13.359], [9.757, 3.975, 6.2], [9.899, 5.584, 14.543], [4.71, 3.02, 7.084], [5.158, 3.013, 12.291], [1.95, 4.283, 9.288], [0.182, 9.459, 6.162], [2.316, 7.725, 5.865], [6.136, 0.165, 7.832], [9.752, 8.157, 5.825], [8.655, 4.036, 7.389], [6.038, 0.501, 6.272], [2.065, 9.546, 10.903], [9.465, 2.635, 5.395], [1.772, 4.33, 10.932], [4.958, 1.707, 6.146], [1.26, 6.576, 5.446], [10.224, 6.617, 6.01], [3.595, 9.415, 10.341], [1.024, 3.127, 11.578], [6.284, 1.811, 12.039], [8.937, 8.092, 14.07], [5.891, 5.716, 7.114], [1.317, 1.88, 8.413], [0.708, 3.971, 6.917], [5.366, 1.094, 9.066], [5.909, 6.392, 13.249], [0.189, 0.71, 8.572], [9.818, 6.382, 7.582], [7.552, 9.225, 12.042], [0.458, 9.828, 7.738], [9.933, 0.17, 5.447], [6.154, 1.251, 10.466], [9.016, 1.282, 6.163], [4.686, 5.402, 13.762], [6.062, 6.858, 5.94], [10.404, 0.219, 10.074], [9.345, 1.273, 7.784], [4.539, 5.926, 8.005], [3.596, 7.892, 9.753], [2.402, 7.455, 7.475], [10.382, 7.971, 10.282], [9.585, 5.311, 5.272], [0.454, 9.386, 10.857], [5.827, 5.634, 11.74], [4.741, 8.423, 7.526], [5.902, 0.467, 12.977], [8.83, 9.323, 13.047], [5.104, 2.772, 8.628], [5.96, 9.404, 12.482], [5.697, 9.625, 5.449], [1.774, 3.389, 7.983], [0.985, 5.776, 11.118], [5.662, 4.224, 6.514], [9.119, 6.453, 12.089], [3.788, 7.325, 8.282], [4.772, 9.314, 11.42], [4.865, 4.384, 26.411], [8.365, 9.637, 26.429], [6.614, 1.72, 25.314], [8.365, 0.605, 25.037], [1.847, 10.232, 20.004], [3.038, 7.318, 18.789], [6.616, 8.342, 26.798], [4.866, 3.131, 24.826], [8.368, 8.386, 24.844], [6.789, 9.373, 21.554], [3.191, 7.258, 23.069], [6.612, 5.531, 26.844], [6.611, 0.286, 26.85], [5.785, 4.84, 19.664], [6.599, 1.859, 23.22], [3.223, 1.043, 21.072], [3.114, 6.123, 21.146], [1.117, 8.51, 19.07], [6.563, 7.284, 23.14], [4.865, 0.604, 25.029], [10.317, 5.932, 21.583], [1.17, 3.124, 22.749], [4.864, 9.638, 26.426], [1.364, 0.605, 25.03], [1.364, 4.386, 26.417], [6.369, 5.855, 21.261], [4.867, 8.384, 24.843], [1.765, 0.898, 18.055], [8.363, 4.384, 26.415], [7.421, 0.234, 19.093], [3.114, 0.288, 26.847], [4.616, 5.08, 22.195], [3.241, 1.934, 19.016], [9.825, 4.191, 22.374], [3.116, 6.974, 25.324], [10.111, 3.092, 26.79], [1.308, 1.807, 21.255], [4.732, 2.386, 20.966], [5.103, 3.211, 22.71], [8.448, 8.28, 22.658], [10.118, 8.344, 26.8], [4.746, 8.412, 22.735], [10.059, 7.123, 23.165], [9.928, 9.325, 19.481], [8.365, 5.86, 25.031], [10.114, 1.723, 25.318], [10.556, 1.471, 18.709], [10.116, 6.975, 25.325], [3.116, 5.533, 26.844], [10.13, 1.859, 23.275], [10.492, 2.344, 14.359], [10.307, 4.87, 19.619], [3.143, 2.245, 23.037], [3.116, 3.092, 26.782], [1.36, 3.132, 24.832], [10.116, 0.287, 26.851], [3.115, 1.721, 25.313], [8.364, 3.132, 24.829], [4.778, 10.205, 19.755], [10.114, 5.532, 26.844], [1.366, 5.857, 25.03], [10.55, 6.962, 17.813], [1.365, 8.383, 24.843], [8.368, 2.724, 22.603], [1.365, 9.639, 26.425], [6.615, 6.975, 25.323], [6.613, 3.09, 26.784], [10.2, 0.525, 20.563], [1.676, 4.978, 22.082], [4.849, 7.332, 21.014], [4.866, 5.857, 25.026], [3.115, 8.345, 26.797], [8.244, 2.454, 18.728], [8.009, 1.849, 16.278], [1.696, 2.15, 14.479], [8.616, 0.153, 13.993], [3.875, 7.56, 17.202], [3.715, 10.022, 22.26], [9.64, 9.716, 22.101], [8.372, 6.727, 21.218], [4.082, 3.967, 17.434], [4.53, 3.49, 18.97], [1.743, 9.523, 17.497], [7.346, 5.979, 13.891], [8.613, 3.757, 15.0], [9.875, -0.162, 16.524], [8.417, 0.251, 15.82], [1.278, 7.178, 20.738], [8.837, 4.714, 17.277], [2.808, 7.208, 15.912], [10.315, 5.25, 17.922], [9.874, 1.808, 12.069], [5.945, 2.588, 18.639], [2.038, 1.68, 16.141], [1.64, 5.65, 14.819], [6.572, 8.162, 18.989], [1.374, 8.864, 22.704], [4.504, 9.117, 17.035], [8.714, 1.822, 20.892], [7.788, 4.485, 11.42], [3.271, 4.68, 11.514], [7.249, 9.67, 16.321], [6.978, 4.201, 22.214], [3.294, 4.568, 19.877], [1.074, 4.461, 17.117], [2.236, 0.937, 13.451], [6.388, 9.614, 19.813], [5.166, 6.492, 17.097]]}, "run_times": ["melt and quench of 2 cells with the learned potential PET-MAD, 64 runs (180 atoms): 3,535 to 6,091 s each on 4 vCPUs (AMD EPYC).", "r²SCAN relaxation, 128 runs (180 atoms): 208 to 1,401 s each on 16 vCPUs (AMD EPYC, Intel Xeon).", "HSE06 single point (180 atoms): 2,008 s on 16 vCPUs (AMD EPYC)."]}